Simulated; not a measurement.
{"formula": "Cs2Zn3SiAs4", "space_group": "C222", "property": "effective masses", "method": {"name": "r²SCAN+rVV10 without spin–orbit coupling or phonons, as the bare bands' conductivity masses, averaged over each edge's carriers at 300 K", "program": "The DFT code and BoltzTraP2 26.3.1"}, "notes": ["A carrier's mass is the harmonic mean over directions.", "The distance to the next band is the least at one k-point, among the states within 0.1 eV of the edge."], "caution": "Some of these results are doubtful; see the notes after them.", "values": {"electron_mass_mₑ": 0.26, "electron_masses_by_direction_mₑ": {"along c": 0.17, "along a": 0.18, "along b": 6.1}, "electron_density_of_states_mass_mₑ": 0.52, "effective_density_of_conduction_states_at_300_K_per_cm3": 9.3e+18, "conduction_bottom_at": "Γ", "distance_to_the_next_conduction_band_eV": 0.97, "hole_mass_mₑ": 0.59, "hole_masses_by_direction_mₑ": {"along c": 0.41, "along a": 0.45, "along b": 2.4}, "hole_density_of_states_mass_mₑ": 1.2, "effective_density_of_valence_states_at_300_K_per_cm3": 3.1e+19, "valence_top_at": "Γ", "distance_to_the_next_valence_band_eV": 0.01}, "structure": {"cell": {"a": 5.771, "b": 15.145, "c": 5.755}, "sites": [["Cs", "4k", 0.25, 0.25, 0.2392], ["Zn", "2a", 0, 0, 0], ["Zn", "2b", 0, 0.5, 0], ["Zn", "2c", 0.5, 0, 0.5], ["Si", "2d", 0, 0, 0.5], ["As", "8l", 0.2347, 0.0977, 0.7337]], "relaxed_in": "r²SCAN+rVV10", "starting_structure": "a calculated one, made by putting other elements into a structure from the Materials Project or the Crystallography Open Database and relaxing it with the learned potential PET-OMat"}, "ground_state": {"method": "r²SCAN+rVV10", "program": "dft", "energy_above_hull_meV_per_atom": 0, "magnetic_order": "none"}, "notes_on_the_results": {"notes": ["The gap of these bands, 0.39 eV, is well under HSE06's with spin–orbit coupling, 0.71, so a light band's mass is probably too light.", "The remaining notes are on the crystal's structure and ground state.", "In r²SCAN+rVV10, a gap as narrow as this crystal's is often half the real one, or less."], "on_the_method": {"known_error": "These bands' gap is far from HSE06's, which our tests don't cover, and a light band's mass can then be off by a factor of two or more."}}, "run_times": {"this_property": ["r²SCAN+rVV10 single point with band energies, 6 runs (10 atoms, 120 k-points): from 10 s (bands at 42 k-points) to 14 s (bands at 320 k-points) on 16 vCPUs (AMD EPYC), summing to 73 s.", "BoltzTraP2, band interpolation and Boltzmann transport (10 atoms, 4 bands, 722 irreducible k-points): 16 s on 4 vCPUs (Intel Xeon).", "Together these used 21 vCPU-minutes."]}}